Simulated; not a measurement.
{"formula": "MgAgGa14", "space_group": "P4/mmm", "property": "plasma frequency and Fermi velocity", "method": {"name": "r²SCAN", "program": "The DFT code and BoltzTraP2 26.3.1", "known_error": "In our tests on 28 metals, its plasma frequencies missed the measured ones by 13% in the median and were mostly too high, most of all in the magnets Fe and FeSn, at 1.7 and 2.6 times the measured."}, "notes": ["BoltzTraP2 interpolated the bands from 8740 irreducible k-points. The sums over the Fermi surface are at 300 K, without spin–orbit coupling. The plasma frequency is Drude's, unscreened. All electrons are taken to have one mean free path λ, which isn't calculated. Correlations that make electrons heavier are left out."], "values": {"plasma_frequency_eV": 8.22, "rms_fermi_velocity_1e5_m_per_s": 12.1, "resistivity_times_mean_free_path_1e-16_ohm_m2": 9.38, "lowest_plasma_frequency_eV": 7.56, "highest_plasma_frequency_eV": 8.54, "resistivity_times_mean_free_path_along_best_axis_1e-16_ohm_m2": 8.83, "resistivity_times_mean_free_path_along_worst_axis_1e-16_ohm_m2": 10.7}, "structure": {"cell": {"a": 5.866, "c": 8.257}, "sites": [["Mg", "1a", 0, 0, 0], ["Ag", "1c", 0.5, 0.5, 0], ["Ga", "1b", 0, 0, 0.5], ["Ga", "1d", 0.5, 0.5, 0.5], ["Ga", "2e", 0, 0.5, 0.5], ["Ga", "2f", 0, 0.5, 0], ["Ga", "8r", 0.2518, 0.2518, 0.2484]], "relaxed_in": "r²SCAN", "starting_structure": "a calculated one from the Alexandria database"}, "ground_state": {"method": "r²SCAN", "program": "dft", "energy_above_hull_meV_per_atom": 125, "magnetic_order": "none"}, "notes_on_the_results": {"notes": ["The plasma frequency is 8.54 eV in the ab plane and 7.56 along c, with a root mean square of 8.22. On their own k-mesh, these sums have 0.31 states per eV and atom at the Fermi level.", "The resistivity times λ is 8.83 × 10⁻¹⁶ Ω m² in the ab plane and 10.7 along c, with a harmonic mean of 9.38."]}, "run_times": {"this_property": ["r²SCAN single point with band energies, 21 runs (16 atoms, 150 k-points): from 10 s (bands at 39 k-points) to 2.0 min (bands at 1,249 k-points) on 16 vCPUs, summing to 19 min.", "BoltzTraP2, band interpolation and Boltzmann transport, 6 runs (16 atoms, 12 bands): from 13 s (39 irreducible k-points) to 88 s (3,128 irreducible k-points) on 4 vCPUs (Intel Xeon), summing to 3.1 min.", "BoltzTraP2, band interpolation and Boltzmann transport (16 atoms, 12 bands, 8,740 irreducible k-points): 7.6 min on 32 vCPUs (AMD EPYC).", "Together these used 9.2 vCPU-hours."]}}